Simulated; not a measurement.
{"formula": "Ag2CdSnS4", "space_group": "Pm", "property": "plasma frequency and Fermi velocity", "method": {"name": "r²SCAN+rVV10", "program": "The DFT code and BoltzTraP2 26.3.1", "known_error": "In our tests on 28 metals, its plasma frequencies missed the measured ones by 13% in the median and were mostly too high, most of all in the magnets Fe and FeSn, at 1.7 and 2.6 times the measured."}, "notes": ["The remaining notes are on the crystal's structure and ground state.", "r²SCAN+rVV10 puts Cu's and Ag's filled d levels too high, so such a compound's gap is typically 0.6 to 1.1 eV too narrow, and can close."], "caution": "Some of these results are doubtful; see the notes after them.", "values": {"plasma_frequency_eV": null, "rms_fermi_velocity_1e5_m_per_s": null, "resistivity_times_mean_free_path_1e-16_ohm_m2": null}, "structure": {"cell": {"a": 6.756, "b": 3.995, "c": 7.219, "beta": 90.7}, "sites": [["Ag", "1a", 0, 0, 0], ["Ag", "1a", 0.491, 0, 0.6425], ["Cd", "1b", 0.031, 0.5, 0.5037], ["Sn", "1b", 0.5033, 0.5, 0.1746], ["S", "1a", 0.1285, 0, 0.6801], ["S", "1a", 0.626, 0, -0.0035], ["S", "1b", 0.1512, 0.5, 0.17], ["S", "1b", 0.6471, 0.5, 0.4773]], "relaxed_in": "r²SCAN+rVV10", "starting_structure": "a calculated one from the Materials Project"}, "ground_state": {"method": "r²SCAN+rVV10", "program": "dft", "energy_above_hull_meV_per_atom": 74, "magnetic_order": "none"}, "notes_on_the_results": {"notes": ["BoltzTraP2 interpolated the bands from 16121 irreducible k-points. The sums over the Fermi surface are at 300 K, without spin–orbit coupling. The plasma frequency is Drude's, unscreened. All electrons are taken to have one mean free path λ, which isn't calculated. Correlations that make electrons heavier are left out. The figures below failed a check, so they are only a guide, and aren't given as values.", "The plasma frequency is 0.34 eV along b, 0.22 at 21° from [10−1] and 0.18 at 18° from [101], with a root mean square of 0.26. The root-mean-square velocity is 2.44 × 10⁵ m/s. On their own k-mesh, these sums have 0.010 states per eV and atom at the Fermi level.", "The resistivity times λ is 1200 × 10⁻¹⁶ Ω m² along b, 3000 at 19° from [10−1] and 4100 at 15° from [101], with a harmonic mean of 2100. A product of over 999 isn't given as a value, since it is only rough, and the k-mesh's noise can make it far too low.", "With under 0.02 states per eV and atom at the Fermi level the sums are unsure, since the k-meshes may miss or misjudge such small pockets of carriers. The valence and conduction bands overlap by next to nothing, if at all, so the number of carriers depends strongly on the temperature.", "A plasma frequency under 0.2 eV may be mostly the k-mesh's noise.", "The remaining notes are on the crystal's structure and ground state.", "Another structure of this formula, one from OQMD in space group Pc, lies 68 meV per atom below the crystal."]}, "run_times": {"this_property": ["r²SCAN+rVV10 single point with band energies, 24 runs (8 atoms, 224 k-points): from 14 s (bands at 117 k-points) to 57 s (bands at 1,612 k-points) on 16 vCPUs (AMD EPYC), summing to 16 min.", "BoltzTraP2, band interpolation and Boltzmann transport, 4 runs (8 atoms, 4 bands): from 3 s (117 irreducible k-points) to 18 s (2,064 irreducible k-points) on 4 vCPUs (AMD EPYC), summing to 30 s.", "BoltzTraP2, band interpolation and Boltzmann transport, 2 runs (8 atoms, 4 bands): 79 s (5,660 irreducible k-points) and 19 min (16,121 irreducible k-points) on 32 vCPUs.", "Together these used 15 vCPU-hours."]}}